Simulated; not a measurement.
{"formula": "Ta4VGe3", "space_group": "I4/mcm", "property": "magnetic moments under pressure", "method": {"name": "r²SCAN, from cells of slightly less and more volume with the shape and atoms relaxed, at 0 K", "program": "dft", "known_error": "In our tests of r²SCAN on three strongly magnetic metals, the net moment's fall with pressure was within 12% of the measured one in two of them, but three times too small in YFe₂, and in 29 crystals whose d ln m/d ln V was 1 or more, another meta-GGA found no magnetic order in half, and typically differed by a factor of two in the rest."}, "notes": ["The values leave out spin–orbit coupling."], "caution": "The crystal's structure or ground state is in some doubt; see the notes after the results.", "values": {"log_moment_slope_with_log_volume": 9.03, "hydrostatic_bulk_modulus_GPa": 201}, "structure": {"cell": {"a": 10.066, "c": 5.007}, "sites": [["Ta", "16k", 0.0781, 0.2226, 0], ["V", "4b", 0, 0.5, 0.25], ["Ge", "4a", 0, 0, 0.25], ["Ge", "8h", 0.1596, 0.6596, 0]], "relaxed_in": "r²SCAN", "starting_structure": "a calculated one from the Alexandria database"}, "ground_state": {"method": "r²SCAN", "program": "dft", "energy_above_hull_meV_per_atom": 10, "magnetic_order": "antiferromagnetic"}, "notes_on_the_results": {"notes": ["With 2% less and more volume (steps of 0.02 in ln V), and the shape and atoms relaxed, in the same magnetic order, the pressure changes by +4.19 and −3.84 GPa, which is a bulk modulus of 201 GPa. Each 1% of volume changes a by 0.32% and c by 0.37%.", "The integral of the spin density's size, which is 0.15 μB per atom, changes by −19.30% when squeezed and by +16.84% when stretched, so d ln m/d ln V is 9.03.", "The remaining notes are on the crystal's structure and ground state.", "Only some starts reach its moments, and DFT often gives such a metal moments that the real one lacks, so this one's may not be real."]}, "run_times": {"this_property": ["r²SCAN relaxation in a fixed cell, 5 runs (16 atoms, 360 k-points, spin-polarised): from 25 s (1 step) to 2.0 min (3 steps) on 16 vCPUs, summing to 5.1 min."]}}